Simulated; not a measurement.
{"formula": "SrPd4SbP2", "space_group": "P4/mmm", "property": "optical response and colour of a metal", "method": {"name": "r²SCAN", "program": "dft", "known_error": "In our tests on 21 metals, its reflectance near 633 nm missed the measured one by 4 percentage points in the median, but by 19 to 28 in copper, TiN and AuAl₂, and in an earlier test by 38 in VN."}, "notes": ["The spectrum is that of independent particles, without local fields or spin–orbit coupling. The free electrons' damping isn't calculated, but taken as 0.1 eV. The transitions between bands are smeared by 0.1 eV, and their lifetimes, which would smooth peaks and dips, are left out.", "A reflectance is a flat surface's at normal incidence, and the colour is that of its mirror reflection in daylight. They and ε are means over polarisations. The film is free-standing and has that mean ε, and the sunlight is AM1.5G. The sphere is far smaller than the wavelength, and a value for a range is a mean over photon energy. The dip is the lowest clear local minimum from 390 to 750 nm, and its place is only rough.", "The lowest plasmon is taken as the first energy at which ε₁ rises through zero with an ε₂ under 2, or under 5 if that zero is sharp. The strongest peak of energy loss can lie far higher. Over 8 eV ε₁ often grazes zero, so the plasmon can be many eV wide, and another zero could have counted. Its energy hasn't been tested against measurement."], "values": {"unscreened_plasma_energy_of_free_electrons_eV": 4.89, "least_unscreened_plasma_energy_over_polarisations_eV": 4.56, "polarisation_of_plasmon_and_onset": "none, as they are those of the mean ε", "lowest_plasmon_eV": 14.09, "interband_onset_eV": null, "reflectance_percent": {"450 nm": 33, "550 nm": 37, "633 nm": 51, "650 nm": 53}, "permittivity_at_633_nm": {"ε1": -3.9, "ε2": 8.4}, "dip_in_reflectance": {"wavelength_nm": 510, "reflectance_percent": 30}, "interband_ε2": {"0.5 eV": 48, "0.75 eV": 27, "1 eV": 22, "1.25 eV": 15, "1.5 eV": 11, "2 eV": 7.7, "3 eV": 8.8, "5 eV": 6.1}, "plasmonic_quality_−ε1/ε2_at_633_nm": 0.46, "colour_CIELAB": {"L*": 69, "a*": 13, "b*": 7, "C*": 15}, "sunlight_absorbed_by_an_opaque_piece_percent": 44, "daylight_through_a_10_nm_film_percent": 52, "width_of_hyperbolic_range_eV": 0.0, "absorption_of_a_small_sphere_in_water_um2_per_um3": {"400 to 700 nm": 24, "700 to 1350 nm": 8.9}, "mean_interband_ε2_from_800_to_2500_nm": 23}, "structure": {"cell": {"a": 4.311, "c": 7.91}, "sites": [["Sr", "1a", 0, 0, 0], ["Pd", "4i", 0, 0.5, 0.2975], ["Sb", "1b", 0, 0, 0.5], ["P", "2h", 0.5, 0.5, 0.1433]], "relaxed_in": "r²SCAN", "starting_structure": "a calculated one from the Alexandria database"}, "ground_state": {"method": "r²SCAN", "program": "dft", "energy_above_hull_meV_per_atom": 39, "magnetic_order": "none"}, "notes_on_the_results": {"notes": ["The free electrons' plasma energy is 4.89 eV (5.0 across c and 4.6 along c). The mean ε₁ first rises through zero at 2.30 eV, but with an ε₂ of 6.0 that is too damped to count as a plasmon. The lowest zero that is sharp, or has little loss, is the plasmon at 14.09 eV.", "Up to 8 eV, the mean ε₂ of the transitions between bands has a local peak of 8.8 at 3.0 eV. It is already over 1 at 0.3 eV, the lowest energy that is looked at, so no onset is given. A clear window, in which it stays under 1 just above the plasmon, is looked for only where the plasmon lies under 5 eV.", "At 633 nm, by axis, ε is −2.3 + 8.3i across c and −7.0 + 8.5i along c. Depending on the polarisation, it reflects 46% across c and 62% along c, a contrast of 16 points.", "Between 0.5 and 5 eV, a small sphere of it in water absorbs with its most prominent peak at 2.20 eV, where its cross-section for each volume is 33 μm² per μm³ and ε is −2.2 + 6.6i for the polarisation that absorbs most. By 5 eV that cross-section has risen further, to 52. The sphere's plasmon needs ε₁ near −3.5 and a small ε₂.", "From 2.56 eV to 3.44 eV, ε₁ is negative for one polarisation and positive for another. But to count as hyperbolic it has to be larger in size than ε₂ in both, and no such range is 0.05 eV wide. Within that stretch it comes nearest at 3.08 eV, where ε is 4.0 + 9.6i across c and −2.3 + 7.1i along c."]}, "run_times": {"this_property": ["r²SCAN single point with independent-particle optics (8 atoms, 392 k-points, 196-point k-mesh for the optics, 125 bands, k·p interpolation between the k-points): 61 s on 4 vCPUs (AMD EPYC)."]}}